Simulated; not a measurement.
{"step": "Ru(PhEt)(chd)* → Ru(chd)* + PhEt*", "covered_by": "NH*, 10 in the cell, or 5.9 a nm²", "abbreviations": {"PhEt": "ethylbenzene, C8H10", "chd": "1,3-cyclohexadiene, C6H8"}, "face": "Ru(10-15)", "about": "Part of a network of reactions for the thermal atomic layer deposition of Ru on itself. The slab was cut from the crystal at rev-vdW-DF2's lattice (a = 2.711, c = 4.276 Å), and is 7.2 Å thick, with its lowest 50% of atoms held. It has narrow (0001) terraces, between steps of both close-packed sorts. In rev-vdW-DF2's tests of this slab with Cl, CO and an adatom, a finer k-mesh than the energies' moved an energy of adsorption by up to 0.01 eV (0.6%), a wider cell (where the site was the same) by 0.01 eV (0.6%), and more held layers by 0.13 eV (7.0%), where the percentages are of those energies' mean size.", "method": "Plane-wave PAW DFT in our DFT code. rev-vdW-DF2 made the structures and vibrations, from starts that learned potentials proposed, and r²SCAN+rVV10, optB88-vdW and RPBE are single points on those structures. optB88-vdW is close kin to rev-vdW-DF2, so their agreement shows little. RPBE has no dispersion, so it binds large fragments too weakly, to the slab and to each other. A star marks what is adsorbed. Energies are electronic, with no zero-point energy unless they say so. PET-MAD ran with D3 dispersion. The slab is Ru100, with its lowest 50 atoms held, in a cell of 1.69 nm² by 25 Å, with a dipole correction. Its k-mesh is 2×2 shifted for structures and 2×2 shifted for energies, which are extrapolated from a Gaussian smearing of 0.2 eV. Each energy had a search for lower electronic states. rev-vdW-DF2's also tested for a magnet, and the other methods have spin only where it found one. In a bond or a structure the slab's atoms are marked (s) and the layer's (l), and z is from the slab's highest atom under the layer alone. Atoms count as bonded within 1.22 times the sum of their covalent radii plus 0.1 Å, and hollows of different stacking aren't told apart. Wavenumbers are with the slab held still, so by the reduced mass the stretch of a bond to one of its atoms is too low, by up to about half where that atom is much the lighter. The layer is held still too, so the stretch of a heavy atom's bond to one of its light atoms can be several times too low. The layer's copies are spectators, and whatever the equation names is added to them. Every structure has that same count, which stay whole on the slab but are arranged anew, and its energy is taken against the layer alone, as its own search arranged it, which needn't be the lowest way. What is added can squeeze the spectators into the rest of a small cell, which can cost more than on a wide face at this coverage. Only a metal atom that is added, bare or in a complex, may bond to spectators, and not if one of its ligands is their like. Any other bond to one counts as another species, and so as another step. Whether such a layer would form, or last at a process's temperature, isn't tested here. Each reactant and product is at its lowest found, in a cell of its own with the whole layer. But Ru(PhEt)(chd)* was sought by landing the free molecule, so a lower form may lie behind a barrier. A path may pass through such a form, and the values still count from the given one.", "the_layer_alone_in_rev-vdW-DF2": {"copies_by_their_bonds": {"N to 3 Ru": 8, "N to 4 Ru": 2}}, "search": "The learned potential PET-MAD began 32 scans, tried tops in 64 further arrangements of the spectators, and refined the lowest. DFT tried 3 of its lowest paths, and a lower one may exist. Moves between sites, of the spectators too, are taken to be faster than the step.", "known_errors": ["Against 15 barriers of small molecules on Ru, Rh, Ir and NiAl, derived from measurements (three are those of functionals that match molecular beams, one of them RPBE), the mean absolute error was 0.41 eV (46% of the mean size) in rev-vdW-DF2, 0.50 (55%) in r²SCAN+rVV10, 0.35 (39%) in optB88-vdW and 0.16 (18%) in RPBE. On average rev-vdW-DF2 put the 7 from the gas 0.56 eV (77%) too low, the 5 splittings on the surface 0.29 eV (31%) too low and the 3 recombinations 0.28 eV (22%) too high. In rev-vdW-DF2, 29 differences between them of over 0.2 eV (0.87 on average) were 58% off, and 86% had the right sign. So rev-vdW-DF2 missed our pass mark (0.2 eV and 25%, with differences under 50% off and 85% right in sign). RPBE met it. Trends between faces are barely tested. No measured case had a halogen, a precursor or a large ligand, or was on Mo or a silicide.", "In all 26 whole reactions that were checked against tabulated enthalpies (of metal halides, carbonyls and RuO₄), all four methods put the way from the gaseous precursor to the film too far uphill, by a mean 1.6 to 1.9 eV a molecule (47% to 57% of the mean size). Their spread doesn't show this error, and how it's shared among the steps is unknown.", "That check is of clean faces. Among spectators only two values were checked, water's binding among O on Ru and CO's barrier to burning among O on Rh (with 0.44 of a layer, against the measured 0.5), and the mean absolute error was 0.18 eV (20% of the mean size) in rev-vdW-DF2, 0.33 (37%) in r²SCAN+rVV10, 0.18 (21%) in optB88-vdW and 0.27 (30%) in RPBE. These are too few for a pass.", "A lower arrangement may exist. A fragment that is no step's reactant has seldom had such a start.", "Of 161 random states and tops on covered faces, a search twice as long from another seed found one lower by over 0.1 eV for 29 (18%), by 1.12 eV at most, and only a higher one for 25. It found one for 1 of the 2 that had none.", "In 14 random cases with no spin in the narrower cells, VASP's r²SCAN+rVV10 gave the saddles' heights over their two ends within 0.008 eV of this program's on average (1.0% of their mean size), and 0.04 eV at worst."], "outcome": "The top is a saddle that was converged on DFT's forces, with a negative curvature along its mode. DFT relaxations from its two sides gave the structures before and after it. Those could stop at 0.05 eV/Å, so either may be a shelf and no true minimum. The Ru–C distance is already 2.60 Å in the minimum before this saddle, as such a bond is stretched in the reactant too.", "top_above_the_reactants_eV": {"covered": {"rev-vdW-DF2": 0.43, "r²SCAN+rVV10": 0.46, "optB88-vdW": 0.37, "RPBE": 0.39, "range": "0.09 eV, 22% of their mean size (0.09 eV without RPBE)"}, "clean": {"rev-vdW-DF2": 0.14, "r²SCAN+rVV10": 0.16, "optB88-vdW": 0.07, "RPBE": 0.07}}, "top_above_the_free_molecule_eV": {"covered": {"rev-vdW-DF2": -2.49, "r²SCAN+rVV10": -2.95, "optB88-vdW": -2.49, "RPBE": 1.07, "range": "4.02 eV, 179% of their mean size (0.46 eV without RPBE)", "signs": "differ, but only by RPBE's"}, "clean": {"rev-vdW-DF2": -5.4, "r²SCAN+rVV10": -6.05, "optB88-vdW": -5.3, "RPBE": -2.34}}, "rise_of_the_top_from_the_clean_face_eV": {"rev-vdW-DF2": 2.91, "r²SCAN+rVV10": 3.11, "optB88-vdW": 2.81, "RPBE": 3.41, "range": "0.60 eV, 20% of their mean size (0.30 eV without RPBE)", "signs": "agree"}, "entrance": "PET-MAD pressed the molecule through the layer onto the slab and lifted it off in several ways, and DFT relaxed only the highest point of the lowest one or two, with the height of its centre held and springs that keep its bonds from stretching far, which can raise it. A point whose layer then moved by over 0.8 Å is passed over, so the easiest way in may be lower. It lay 3.4 Å from the slab, and at -0.31 eV against the free molecule in rev-vdW-DF2. So no clear barrier over the gas was seen, but the potential may hide one further in.", "rates": {"about": "By transition-state theory, at kT/h over the highest in free energy of the top and the two sides, with no tunnelling, diffusion or count of equivalent paths. Where two fragments meet, a constant is per site, and is to be multiplied by both coverages. The adsorbate's atoms vibrate harmonically on a rigid slab, with imaginary modes and those under 50 cm⁻¹ raised to that, which understates the entropy of what is loosely bound. They leave out the layer's own vibrations and the entropy of its arrangements. The products apart have no energy here, so no rise to them is counted.", "°C": [200, 300, 400], "forward": {"rev-vdW-DF2_zero_point_change_to_the_top_eV": -0.01, "rev-vdW-DF2_prefactor_over_the_top_at_300_°C_per_s": "5.6e+12", "log10_rate_constant_per_s": {"rev-vdW-DF2": [8.3, 9.1, 9.7], "r²SCAN+rVV10": [7.9, 8.8, 9.4], "optB88-vdW": [8.9, 9.6, 10.1], "RPBE": [8.6, 9.4, 9.9], "range": [1.0, 0.8, 0.7], "range_without_RPBE": [1.0, 0.8, 0.7]}}, "from_the_gas": {"about": "Of an ideal gas that is trapped at every collision, and then either leaves or takes this step, on 15 sites a nm². It assumes a free way to where the path begins, which may be a ready hole in the layer, so the real chance may be orders of magnitude lower.", "collisions_per_site_and_s_at_10_Pa": [4800.0, 4300.0, 4000.0], "log10_chance_per_collision_if_the_way_in_is_free": {"rev-vdW-DF2": [0.0, 0.0, 0.0], "r²SCAN+rVV10": [0.0, 0.0, 0.0], "optB88-vdW": [0.0, 0.0, 0.0], "RPBE": [-17.7, -15.8, -14.4], "range": [17.7, 15.8, 14.4], "range_without_RPBE": [0.0, 0.0, 0.0]}}}, "in_rev-vdW-DF2": {"apart": {"Ru(PhEt)(chd)*": "Ru to 5 Ru; C to 1 Ru (×8); C to 2 Ru"}, "along_the_path": {"before": {"eV_against_the_top_on_the_structures_mesh": -0.2, "parting_Ru1–C16_Å": 2.6, "bonded": "Ru to 5 Ru; C to 1 Ru (×8); C to 2 Ru"}, "top": {"eV_against_the_top_on_the_structures_mesh": 0.0, "parting_Ru1–C16_Å": 3.29, "bonded": "Ru to 5 Ru; C to 1 Ru (×8); C to 2 Ru"}, "after": {"eV_against_the_top_on_the_structures_mesh": -0.04, "parting_Ru1–C16_Å": 3.58, "bonded": "Ru to 5 Ru; C to 1 Ru (×7); C to 2 Ru"}}, "at_the_top": {"bonds_to_the_slab_Å": {"Ru1–Ru(s)": [2.41, 2.53, 2.61, 2.69, 2.9], "C9–Ru(s)": [2.2], "C10–Ru(s)": [2.4], "C12–Ru(s)": [2.21], "C14–Ru(s)": [2.16], "C16–Ru(s)": [2.5], "C18–Ru(s)": [2.22], "C20–Ru(s)": [2.4, 2.45], "C22–Ru(s)": [2.33], "C32–Ru(s)": [2.2]}, "own_bonds_Å": {"C2–C6": 1.53, "C6–C9": 1.51, "C9–C10": 1.43, "C10–C12": 1.45, "C12–C14": 1.43, "C14–C16": 1.45, "C9–C18": 1.43, "C16–C18": 1.45, "Ru1–C22": 2.33, "C20–C22": 1.47, "Ru1–C24": 2.12, "C22–C24": 1.47, "C24–C26": 1.51, "C26–C29": 1.53, "C20–C32": 1.44, "C29–C32": 1.52}, "bader_charge_e": -0.74, "bader_charges_e": {"Ru1": 0.16, "C2": 0.01, "C6": 0.06, "C9": -0.07, "C10": -0.09, "C12": -0.11, "C14": -0.11, "C16": -0.13, "C18": -0.11, "C20": -0.14, "C22": -0.16, "C24": -0.15, "C26": 0.05, "C29": 0.03, "C32": -0.12}, "work_function_eV": {"the_layer_alone": 3.76, "with_it": 3.41}, "wavenumbers_cm-1": "13i 78 88 92 104 108 119 150 166 168 190 191 196 221 253 259 271 304 337 375 375 390 398 491 502 518 529 534 552 605 680 690 727 746 765 782 784 790 813 833 834 845 876 894 902 911 958 967 970 975 1014 1030 1051 1053 1082 1086 1091 1122 1158 1162 1184 1236 1256 1269 1290 1299 1308 1314 1316 1332 1344 1353 1372 1375 1400 1407 1421 1428 1437 1447 1452 2809 2829 2867 2879 2893 2933 2935 2953 2967 2972 2986 2990 3031 3036 3053 3071 3084 3092", "to_the_nearest_spectators_Å": ["H13–H(l) 2.04", "H5–H(l) 2.39", "C29–H(l) 2.48"], "structure_Å": "Ru1 0.00 0.00 0.62; C2 -4.48 -6.25 2.75; H3 -4.21 -7.20 3.23; H4 -5.43 -5.92 3.21; H5 -4.67 -6.43 1.67; C6 -3.38 -5.22 2.93; H7 -3.29 -4.97 4.01; H8 -2.41 -5.65 2.64; C9 -3.56 -3.92 2.19; C10 -4.84 -3.34 1.92; H11 -5.72 -3.98 1.94; C12 -5.06 -1.91 2.02; H13 -6.02 -1.55 2.39; C14 -3.93 -1.03 1.99; H15 -3.99 -0.01 2.37; C16 -2.64 -1.63 1.69; H17 -1.75 -0.99 1.80; C18 -2.45 -3.05 1.92; H19 -1.43 -3.41 2.09; C20 0.70 3.02 1.87; H21 1.54 3.66 2.15; C22 0.94 1.58 2.06; H23 1.97 1.31 2.30; C24 -0.12 0.73 2.60; H25 0.25 -0.06 3.27; C26 -1.35 1.46 3.12; H27 -1.11 1.89 4.11; H28 -2.18 0.76 3.28; C29 -1.77 2.59 2.16; H30 -2.09 2.12 1.21; H31 -2.65 3.12 2.57; C32 -0.63 3.57 1.93; H33 -0.72 4.51 2.50; Ru(s) -0.86 0.87 -1.59; Ru(s) 0.47 -1.52 -1.55; Ru(s) -2.17 -1.35 -0.74; Ru(s) 1.12 1.95 -0.24; Ru(s) 2.44 -0.41 -0.22; Ru(s) -3.42 -3.66 0.01; Ru(s) -4.67 -1.20 -0.04; Ru(s) -0.08 4.27 -0.09; H(l) -7.31 -0.97 0.93; H(l) -3.37 -8.29 0.94; H(l) -2.83 4.37 0.80"}}, "notes": ["On the clean face, the Ru–C distance is already 2.58 Å in the minimum before the saddle, which is past what counts as a bond. ", "In RPBE the reactant lies above the free molecule at this structure, so barriers and rates from that state mean little there."], "doubts": ["Some of these results are doubtful; see the notes after them."], "notes_on_the_results": {"doubts": ["Ru(PhEt)(chd)* is 0.29 eV higher in rev-vdW-DF2 in the lowest pose found with no bond past the usual limit.", "Ru(PhEt)(chd)* has a ring that lies on the surface, and holds its Ru by only one carbon, so it's well on the way to splitting.", "On PET-MAD 9 of 56 starts of Ru(PhEt)(chd)* broke up, so it may split where it reaches the slab, as most of those starts put it in a ready hole in the layer. Its state is only the lowest that stayed whole.", "Ru(PhEt)(chd)* on the clean face is 0.23 eV higher in rev-vdW-DF2 in the lowest pose found with no bond past the usual limit.", "Ru(PhEt)(chd)* on the clean face has a ring that lies on the slab, and holds its Ru by only one carbon, so it's well on the way to splitting.", "In rev-vdW-DF2 1 of 3 starts of Ru(PhEt)(chd)* on the clean face didn't stay as they were. The lowest of those became Ru(PhEt)* + chd*, 0.43 eV above the given state, which may be short-lived."]}, "run_times": ["a search for a fragment's layers with the learned potential PET-MAD (170 atoms): 4,888 s on 16 vCPUs (AMD EPYC).", "anneals by molecular dynamics, and relaxations with a learned potential, and not DFT (120 atoms): 128 s on one shared H100.", "relaxations with a learned potential, and not DFT (120 atoms): 1 s on one shared H100.", "rev-vdW-DF2 relaxation of a slab in our DFT code, 5 runs (120 atoms): 234 to 548 s each on 16 vCPUs (AMD EPYC, Intel Xeon).", "rev-vdW-DF2 single point on a slab in our DFT code, with a search for lower electronic states, 4 runs (120 to 153 atoms): 63 to 782 s each on 16 vCPUs (AMD EPYC).", "a search for a fragment's poses with the learned potential PET-MAD (133 atoms): 1,886 s on 16 vCPUs (AMD EPYC).", "a search for a step's saddles with the learned potential PET-MAD, 2 runs (133 to 153 atoms): 1,366 to 2,135 s each on 16 vCPUs (AMD EPYC, Intel Xeon).", "a search for a fragment's poses among spectators with the learned potential PET-MAD (153 atoms): 3,061 s on 16 vCPUs (Intel Xeon).", "rev-vdW-DF2 search for a saddle and its ends in our DFT code, with the learned potential PET-MAD choosing the steps, 4 runs (153 atoms): 1,102 to 7,560 s each on 16 vCPUs (AMD EPYC, Intel Xeon).", "r²SCAN+rVV10 single point on a slab in our DFT code, with a search for lower electronic states, 2 runs (120 to 153 atoms): 257 to 368 s each on 16 vCPUs (AMD EPYC).", "optB88-vdW single point on a slab in our DFT code, with a search for lower electronic states, 2 runs (120 to 153 atoms): 94 to 181 s each on 16 vCPUs (AMD EPYC, Intel Xeon).", "RPBE single point on a slab in our DFT code, with a search for lower electronic states, 2 runs (120 to 153 atoms): 59 to 82 s each on 16 vCPUs (AMD EPYC).", "rev-vdW-DF2 force constants of an adsorbate by finite differences in our DFT code, 6 runs (153 atoms): 1,375 to 2,051 s each on 16 vCPUs (AMD EPYC, Intel Xeon)."]}